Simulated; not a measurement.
{"formula": "HoVO4", "space_group": "I4_1/amd", "property": "the elastic constants, and the bulk, shear and Young's moduli", "method": {"name": "small strains, starting from the crystal as relaxed in rVV10", "program": "VASP 6.6.1", "run_in": "rVV10", "as_run": ["VASP strained the relaxed crystal, in rVV10."], "in_general": "The cell is strained slightly along each independent direction, its atoms are relaxed, and the elastic constants are read from the stresses, in the ground state's own method and magnetic order. The moduli are Hill's means for a dense polycrystal at 0 K. They say how a perfect crystal gives at first, and nothing of when it yields or breaks. Our DFT code, VASP or ABINIT gives the forces and stresses, and our own scripts fit the constants to them. Outside our DFT code they also relax the atoms, and they correct VASP's stress for its cutoff.", "caveats": ["Our PAW files hold the 4f electrons of Ho in the core, as those of a trivalent ion, so its 4f moments and levels are left out unless a method treats that shell by name."]}, "notes": ["VASP strained the relaxed crystal, in rVV10."], "caution": "Some of these results are doubtful; see the notes after them.", "structure": {"origin_choice": 2, "cell": {"a": 7.161, "c": 6.335}, "sites": [["Ho", "4a", 0, 0.75, 0.125], ["V", "4b", 0, 0.25, 0.375], ["O", "16h", 0, 0.0645, 0.2006]], "relaxed_in": "rVV10", "starting_structure": "a measured one from the Crystallography Open Database"}, "values": {"bulk_modulus_in_GPa": 138, "shear_modulus_in_GPa": 51, "Young's_modulus_in_GPa": 137}, "notes_on_the_results": {"notes": ["Elastic constants in GPa (atoms relaxed under strains of about 1%, x along a and y in the plane of a and b): C₁₁ = 255, C₁₂ = 50.0, C₁₃ = 85.7, C₃₃ = 302, C₄₄ = 45.6, C₆₆ = 17.9.", "A polycrystal, by Hill's mean: bulk modulus 138 GPa, shear modulus 51.4 GPa, Young's modulus 137 GPa, Poisson's ratio 0.33. The crystal is so anisotropic that the mean is only a rough guide, since Reuss's and Voigt's bounds put the shear modulus between 41.5 and 61.2 GPa."]}, "run_times": {"this_calculation": ["The learned potential PET-OMat, finite-difference Hessian to precondition DFT's relaxation, 4 runs (12 atoms): 11 to 14 s each on 4 vCPUs (AMD EPYC), summing to 50 s.", "VASP, rVV10 relaxation in a fixed cell for the elastic constants, 4 runs (12 atoms, 5×5×5 k-mesh): from 2.7 min (3 steps) to 8.2 min (4 steps) on 16 vCPUs, summing to 18 min.", "Together these used 4.9 vCPU-hours."]}}